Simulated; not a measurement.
{"formula": "CaNpCl6", "space_group": "R-3", "property": "relaxed structure and formation energy", "method": {"name": "r²SCAN+rVV10", "program": "dft", "known_error": "On compounds of Pa to Cm in our tests, with or without rVV10, it missed over 50 measured formation enthalpies by 0.07 to 0.08 eV per atom and 147 volumes by 2.2% on average."}, "notes": ["A learned potential took the relaxation's first steps, and DFT finished it. No distortion of lower symmetry was looked for, except any that an order of spins or orbitals brings, so the crystal may be unstable against one.", "The values with spin–orbit coupling rest on a further run, with no atom moved and the spins started along c. All the others leave it out. With Pa to Cm we haven't tested the coupling's effect on the formation energy against measurement, and it can differ much between functionals and between programs.", "The hull is built from a list of measured and predicted phases of these elements, in the same method. Most of those were relaxed by a learned potential and then loosely by DFT, which in a few left the potential's cell as it was.", "In our tests the cohesive energies of Th to Cm missed by up to 1 eV per atom.", "The formation energy is relative to fcc Ca, α-Np and Cl₂ molecules.", "Our list of phases has no other structure of this formula, so none was compared.", "A partly filled 5f shell has several states in r²SCAN, and a calculation can end in one that is up to 0.1 eV per atom above the lowest, with another gap and another ranking of the magnetic orders.", "The moments on neptunium are the spins alone, without the orbital moment, which opposes the spin and is usually as large or larger. The real moments on neptunium, and their order, may be quite different, or they may vanish.", "Neptunium has no stable isotope, so this crystal is radioactive.", "With spin–orbit coupling a gap in r²SCAN+rVV10 is usually too narrow, so it needn't be nearer the real one than the gap without.", "r²SCAN+rVV10 can choose the wrong magnetic order, or give one to a crystal that really has none."], "caution": "Some of these results are doubtful; see the notes after them.", "values": {"formation_energy_eV_per_atom": -2.419, "energy_above_hull_meV_per_atom": 0, "cohesive_energy_eV_per_atom": 4.29, "band_gap_eV": 1.76, "gap_is_direct": false, "least_direct_gap_eV": 1.82, "density_g_per_cm3": 3.62, "volume_Å3_per_atom": 28.09, "magnetic_order": "ferromagnetic", "kind_of_order_is_decided_in_this_method": false, "net_moment_μB_per_formula_unit": 3.0, "formation_energy_with_spin_orbit_eV_per_atom": -2.417, "band_gap_with_spin_orbit_eV": 1.6, "dimensions_of_bonding": 3, "is_polar": false, "nearest_neighbours_Å": {"Np–Cl": 2.61, "Ca–Cl": 2.73}, "neighbours": {"Ca": "6 Cl at 2.73 Å [CaCl₆ octahedron]", "Np": "6 Cl at 2.61 Å [NpCl₆ octahedron]", "Cl": "1 Np at 2.61 Å and 1 Ca at 2.73 Å"}, "lowest_mixture_of_other_formulas": [{"formula": "NpCl4", "space_group": "I4_1/a", "share_of_atoms": 0.625, "formation_energy_eV_per_atom": -2.186, "structure_is_by_analogy": true}, {"formula": "CaCl2", "space_group": "Pbca", "share_of_atoms": 0.375, "formation_energy_eV_per_atom": -2.808, "structure_is_by_analogy": true}], "energy_above_that_mixture_meV_per_atom": 0}, "structure": {"cell": {"a": 6.505, "c": 18.397}, "sites": [["Ca", "3a", 0, 0, 0], ["Np", "3b", 0, 0, 0.5], ["Cl", "18f", 0.0115, 0.3328, 0.2485]], "relaxed_in": "r²SCAN+rVV10", "before_relaxation": {"source": "a calculated one from the Alexandria database", "space_group": "R-3", "cell": {"a": 6.818, "c": 18.614}, "sites": [["Ca", "3a", 0, 0, 0], ["Np", "3b", 0, 0, 0.5], ["Cl", "18f", 0.0127, 0.36, 0.2479]]}}, "notes_on_the_results": {"notes": ["The lowest orders that were compared lie within 1 meV per magnetic atom of each other, so in this method the crystal would order only below about 10 K, if at all, unless other pairs of spins couple more strongly.", "Through its 6 Cl, Ca shares corners with 6 Np. Through its 6 Cl, Np shares corners with 6 Ca.", "The NpCl₄ in the mixture lies 5 meV per atom below a measured form, which is in space group I4_1/amd (COD 4031207).", "The CaCl₂ in the mixture lies 10 meV per atom below a measured form, which is in space group Pnnm (COD 1011280).", "The magnetic order is undecided, since the lowest states are too close to rank with confidence.", "The gap depends on the order: in r²SCAN+rVV10 and on the same k-points, another state, with opposed spins and no net moment, has a gap that is 0.06 eV wider.", "The band gap is indirect, from Γ to the zone-boundary point k = (0, 0, 1.5). Both edges of the gap belong to the majority spin. The least direct gap within one spin lies at the zone-boundary point k = (0.5, 0, 0.5). r²SCAN puts the filled 5f levels of neptunium too high and the empty ones too low, so the real gap may be much wider than r²SCAN's, as it was by 1.5 to 2 eV in our tests of three dioxides. Here k is in the reciprocal axes of the conventional cell."]}, "run_times": {"relaxation_and_ground_state": ["The learned potential PET-OMat, first guess at the structure, which DFT may not use (8 atoms): 9 s on 4 vCPUs (AMD EPYC).", "r²SCAN+rVV10 single point, 5 runs: from 13 s (8 atoms, 3×3×3 k-mesh, light settings) to 50 s (8 atoms, 50 k-points, spin-polarised) on 4 vCPUs (Intel Xeon), summing to 2.8 min.", "r²SCAN+rVV10 single point, 4 runs (spin-polarised): from 19 s (16 atoms, 16 k-points, light settings) to 54 s (16 atoms, 100 k-points) on 16 vCPUs, summing to 2.4 min.", "r²SCAN+rVV10 relaxation (8 atoms, 50 k-points, spin-polarised, 6 steps): 59 s on 16 vCPUs (Intel Xeon).", "r²SCAN+rVV10 single point with band energies, 2 runs (8 atoms, 200 k-points, spin-polarised): 32 s (bands at 35 k-points) and 36 s (bands at 65 k-points) on 16 vCPUs (Intel Xeon).", "r²SCAN+rVV10 single point with band energies (8 atoms, 3×3×3 k-mesh, bands at 13 k-points, spin-polarised): 81 s on 4 vCPUs (Intel Xeon).", "r²SCAN+rVV10+SOC single point with band energies, 2 runs (8 atoms, 3×3×3 k-mesh): 70 s (bands at 13 k-points) and 2.8 min (with a search for the band edges over many further k-points) on 16 vCPUs (Intel Xeon).", "Together these used 2.5 vCPU-hours."]}}